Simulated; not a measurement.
{"formula": "AgGeSiP3", "space_group": "Cm", "property": "dielectric response", "method": {"name": "r²SCAN perturbation theory, at 0 K", "program": "dft", "known_error": "In our tests against measurements, in r²SCAN, electronic permittivities were typically 5% off (81 crystals)."}, "notes": ["HSE06, or a U, can also open a gap in a crystal that is really a metal, and an insulator's response then doesn't apply to it."], "caution": "Some of these results are doubtful; see the notes after them.", "values": {"static_permittivity": null, "electronic_permittivity": null, "ionic_permittivity": null, "refractive_index": null, "principal_refractive_indices": null, "birefringence": null, "reflectance_below_the_gap": null, "electronic_polarisability_Å3_per_formula_unit": null, "static_permittivity_tensor": null, "electronic_permittivity_tensor": null, "born_charges_e": null, "infrared_active_frequencies_cm-1": null, "permittivity_that_each_adds": null, "other_optical_frequencies_cm-1": null, "highest_polar_longitudinal_frequency_cm-1": null}, "structure": {"cell": {"a": 12.743, "b": 3.753, "c": 5.608, "beta": 115.89}, "sites": [["Ag", "2a", 0, 0, 0], ["Ge", "2a", 0.3336, 0, 0.3368], ["Si", "2a", 0.6635, 0, 0.665], ["P", "2a", 0.1735, 0, 0.9139], ["P", "2a", 0.5033, 0, 0.2928], ["P", "2a", 0.8218, 0, 0.5803]], "relaxed_in": "r²SCAN", "starting_structure": "a calculated one from the Open Quantum Materials Database"}, "ground_state": {"method": "r²SCAN", "program": "dft", "energy_above_hull_meV_per_atom": 22, "magnetic_order": "none"}, "notes_on_the_results": {"notes": ["No permittivity is given. In r²SCAN the crystal has no gap, so it screens a steady field completely.", "The crystal has no gap in r²SCAN, and a separate run found one of 0.31 eV in HSE06.", "The remaining notes are on the crystal's structure and ground state.", "The ground state's bands, in r²SCAN, touch or overlap only slightly, and that functional can close a real gap."]}}